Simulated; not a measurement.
{"property": "formation energy and charge levels of a defect in a 2D semiconductor or insulator", "host": "monolayer WS₂ (2H) under 2% biaxial tension", "formula": "WS2", "defect": "Br on a site of S", "symbol": "Br_S", "series": ["Atoms on a site of S, in monolayer WS₂ under 2% biaxial tension, with what is put in changing", "Br_S in monolayer WS₂, with the biaxial strain changing"], "method": "Plane-wave PAW DFT in our DFT code, on a free-standing monolayer that repeats only in its plane, with no symmetry and no vibrations. r²SCAN+rVV10 made 57 rough relaxations in a cell of 48 sites at one k-point, from different sites, remade bonds, random moves and net spins, and from the lowest neutral shapes among 120 relaxations in a learned potential. The search had no starts from the learned potential PET-MAD. In 3,051 other cases its starts gave a neutral form over 0.1 eV (4% of a typical gap) below the other first starts' in 1.0%, and such a form of another defect in 2.4%. That test covered only neutral states. r²SCAN+rVV10 relaxed the lowest few at each charge in the main cell of 108 sites at Γ, and HSE06, which has no dispersion here, relaxed the lowest few of those, and each charge's shape at the next. r²SCAN+rVV10 also tried HSE06's lowest. rev-vdW-DF2 relaxed only r²SCAN+rVV10's lowest, or failing that HSE06's. Each of these three functionals has its own lattice, which is strained and held. Forces were brought under 0.025 eV/Å. The charges from −2 to +2 were tried. The screened hybrid is a single point on HSE06's structure. It is r²SCAN with a share of exact exchange that follows the sheet's calculated screening, from 6% at short range to 100% at long range. Spin–orbit coupling is only in the values that name it, which are single points with any moment along the normal. Each listed charge's lowest state in the main cell was tested by our DFT code's search for lower electronic states. A charged cell is corrected to a lone defect by our own form of the dielectric-slab correction (after Komsa and others, Phys. Rev. X 4, 031044), with r²SCAN+rVV10's static polarisabilities and the far atoms' potentials.", "lab_check_and_known_error": "This kind missed its lab check for levels, sites and ionisation energies, and passed it for the type of doping. The levels were measured by tunnelling in Mo and W dichalcogenides on substrates, while these sheets are free, and are themselves uncertain by 0.1 to 0.35 eV. With spin–orbit shifts added, HSE06's one-electron levels missed 21 measured depths by 0.30 eV on average (14% of the gap, against a mark of 10%), mostly by being shallower, and ordered 87% of clearly different pairs rightly. Its charge transition levels missed 12 by 0.29 eV (15%), the screened hybrid's by 0.27 (14%), and both ordered only 55% rightly. HSE06 had the measured type of doping in 24 of 26 cases, and the site, shape or spin in 10 of 14, some of them measured on thicker crystals, and two hosts' ionisation energies missed by 3% on average. Before doubtful measurements were set aside those were 25 of 29, 10 of 15 and, for three hosts, 6%. No formation energy was checked against a measurement. In r²SCAN+rVV10, and mostly in Mo and W dichalcogenides, a cell about twice as large moved formation energies and levels by 0.02 eV on average (under 1% of the mean energy or gap), though a shallow carrier's can move by 0.2. In that functional VASP repeated 49 formation energies to 0.02 eV on average (0.7% of their mean size), and 99 levels to under 0.01 eV (0.3% of the gap). In 59 cases from across this kind, a search with three times the starts found an HSE06 state that was over 0.1 eV lower (4% of a typical gap) at 10 of 195 charges, by up to 0.85 eV, though at none in a Mo or W dichalcogenide.", "definitions": "A defect counts as named while its guests stay near their sites and no other atom leaves its own by most of a bond. Other defects of the same atoms, such as swaps, weren't searched in full. Charge transition levels are thermodynamic, between the lowest shapes and spins found at each charge, and include the weakly screened energy of charging a sheet in vacuum. Of the band gaps, only the screened hybrid's and G₀W₀'s have that energy too, so a level just beyond another method's edge (a negative depth) can be inside a free sheet's gap. The screened hybrid's depths can be a few tenths of an eV too large, as its gap is mostly wider than G₀W₀'s and lacks spin–orbit coupling. A substrate or a dielectric would narrow the gap, and make donors and acceptors shallower. A carrier spreads over the cell if its mean weight on the outer half of the atoms is over 60% of that on all. A charge that is only such a carrier isn't counted, and a method that doesn't hold a charge has no value for its levels. A defect that is positive at mid-gap acts as a donor, and one that is negative as an acceptor, while a neutral one may still be a deep trap. There two charges are given where a level lies within 0.1 eV, and a neutral defect's spread carrier counts as given up. The screening length is 2π times the in-plane polarisability. One-electron levels are Kohn–Sham eigenvalues above that method's valence band, aligned by the far atoms with no charge correction. They're among the ten bands on either side of the last filled one, less those that spread over the cell. Without spin or spin–orbit coupling each holds two electrons. HSE06's solid reservoirs have r²SCAN+rVV10's cells, which are scaled to its own minimum unless they hold layers, chains or molecules. In a limit that is rich in one of the host's elements, the monolayer sets the other's, and no further compound is considered. A method in which the monolayer is unstable against its elements has no such limits. Heights count from the bent sheet, and nearest atoms are in Å from the defect's middle, with z along the normal. Moments are Hirshfeld's. A small v is a vacancy.", "notes": ["At the charge +2, r²SCAN+rVV10 didn't hold a further hole at the defect.", "At the charge -1, r²SCAN+rVV10 didn't hold a further electron at the defect.", "At the charge -2, r²SCAN+rVV10 didn't hold a further electron at the defect."], "host_values": {"lattice_constants_Å": {"HSE06": [3.222], "r²SCAN+rVV10": [3.233], "rev-vdW-DF2": [3.237]}, "bonds_in_HSE06_Å": {"W–S": [2.41]}, "band_gap_eV": {"HSE06": 1.87, "screened hybrid": 2.42, "r²SCAN+rVV10": 1.47, "rev-vdW-DF2": 1.45, "r²SCAN+rVV10 with spin–orbit coupling": 1.43}, "valence_band_from_the_vacuum_eV": {"HSE06": -6.02, "screened hybrid": -6.32, "r²SCAN+rVV10": -5.82, "rev-vdW-DF2": -5.87, "r²SCAN+rVV10 with spin–orbit coupling": -5.79}, "static_screening_length_in_r²SCAN+rVV10_Å": 39.2, "formation_energy_eV_per_formula_unit": {"HSE06": -2.7, "r²SCAN+rVV10": -2.51, "rev-vdW-DF2": -2.45}}, "formation_energy_when_neutral_eV": {"caution": "Some of these results are doubtful; see the notes after them.", "from solid Br (Cmce) and α-S": {"HSE06": 2.14, "r²SCAN+rVV10": 2.09, "rev-vdW-DF2": 2.12}, "on the two limits": "They are lower bounds, since a guest's own compounds with the host's elements may form first, which can raise them by several eV.", "W-rich, with Br from solid Br (Cmce)": {"HSE06": 0.79, "r²SCAN+rVV10": 0.83, "rev-vdW-DF2": 0.9}, "S-rich, with Br from solid Br (Cmce)": {"HSE06": 2.14, "r²SCAN+rVV10": 2.09, "rev-vdW-DF2": 2.12}, "notes_on_the_results": {"caution": ["The defect overlaps its images, so this value depends on the cell's size. In r²SCAN+rVV10 it moves by +0.16 eV from Γ to the zone's boundary. In r²SCAN+rVV10 and rev-vdW-DF2 a carrier spreads over the cell, unlike in HSE06."]}}, "charge_with_the_Fermi_level_at_mid_gap": {"HSE06": "+1", "screened hybrid": "+1", "r²SCAN+rVV10": "+1", "rev-vdW-DF2": "+1"}, "charges_stable_within_the_gap": {"HSE06": [1, 0], "screened hybrid": [1, 0]}, "charge_transition_levels": [{"transition": "(+1/0)", "caution": "Some of these results are doubtful; see the notes after them.", "from_the_vacuum_eV": {"HSE06": -4.75, "screened hybrid": -4.79, "r²SCAN+rVV10": -4.81, "rev-vdW-DF2": -4.86, "r²SCAN+rVV10 with spin–orbit coupling": -4.83}, "above_the_valence_band_eV": {"HSE06": 1.27, "screened hybrid": 1.53, "r²SCAN+rVV10": 1.0, "rev-vdW-DF2": 1.0, "r²SCAN+rVV10 with spin–orbit coupling": 0.96}, "below_the_conduction_band_eV": {"HSE06": 0.6, "screened hybrid": 0.89, "r²SCAN+rVV10": 0.47, "rev-vdW-DF2": 0.45, "r²SCAN+rVV10 with spin–orbit coupling": 0.47}, "notes_on_the_results": {"caution": ["The defect overlaps its images, so this value depends on the cell's size. In r²SCAN+rVV10 it moves by +0.16 eV from Γ to the zone's boundary. In r²SCAN+rVV10, rev-vdW-DF2 and r²SCAN+rVV10 with spin–orbit coupling a carrier spreads over the cell, unlike in HSE06."]}}], "agreement_of_the_methods": "HSE06, r²SCAN+rVV10 and rev-vdW-DF2 agree on the sign of the formation energy from the elements, and span 0.05 eV, or 2% of the largest. HSE06, screened hybrid, r²SCAN+rVV10 and rev-vdW-DF2 agree on its charge at mid-gap. From the vacuum, the 4 functionals' (+1/0) levels span 0.11 eV, or 6% of HSE06's gap.", "states": [{"charge": 1, "method": "HSE06", "net_spin_μB": 0, "structure": "One Br lies 0.24 Å outwards from a site of S, with 3 W at 2.60 Å.", "Bader_charges_e": ["Br -0.39"], "one_electron_levels_in_the_gap_eV": {"HSE06": [], "r²SCAN+rVV10 with spin–orbit coupling": []}, "charge_correction_eV": 0.78, "nearest_atoms": ["Br 0.00 0.00 1.82", "W 0.00 -1.91 0.06", "W -1.65 0.95 0.06", "W 1.65 0.95 0.06", "S 0.00 0.00 -1.41", "S -1.63 2.83 1.57", "S 1.63 -2.83 1.57", "S 3.26 0.00 1.57", "S 1.63 2.83 1.57", "S -3.26 0.00 1.57", "S -1.63 -2.83 1.57"]}, {"charge": 0, "method": "HSE06", "net_spin_μB": 1, "structure": "One Br lies 0.42 Å outwards and 0.19 Å sideways from a site of S, with 3 W at 2.62 (×2) and 2.98 Å.", "largest_moments_μB": ["W 0.65", "Br 0.12", "W 0.07", "W 0.07"], "Bader_charges_e": ["Br -0.43"], "one_electron_levels_in_the_gap_eV": {"HSE06": ["0.96: up, filled, 62% on W, 25% on S, 14% on Br"], "r²SCAN+rVV10 with spin–orbit coupling": []}, "nearest_atoms": ["Br 0.00 0.00 1.99", "W 1.49 1.04 0.10", "W -0.15 -1.81 0.10", "W -1.86 1.08 -0.07", "S -0.15 0.09 -1.40", "S 1.48 -2.75 1.59", "S 3.12 0.09 1.59", "S -3.40 0.11 1.52", "S -1.80 2.88 1.52", "S 1.46 2.93 1.58", "S -1.80 -2.73 1.58"]}], "run_times": ["r²SCAN+rVV10 single point in our DFT code (48 atoms): 14 s on 4 vCPUs (AMD EPYC).", "r²SCAN+rVV10 rough relaxations of the search, up to eight in turn, in our DFT code, 18 runs (48 atoms): 27 to 11,210 s each on 4 vCPUs (AMD EPYC 9755).", "relaxations with a learned potential, and not DFT (48 atoms): 2 s on one shared H100.", "r²SCAN+rVV10 single point in our DFT code, 4 runs (108 atoms): 24 to 188 s each on 16 vCPUs (AMD EPYC, AMD EPYC 9755, Intel Xeon 6975P-C).", "r²SCAN+rVV10 relaxation in our DFT code, 9 runs (108 atoms): 54 to 4,710 s each on 16 vCPUs (AMD EPYC 9755, Intel Xeon 6975P-C).", "HSE06 single point in our DFT code (108 atoms): 12 s on one H200.", "HSE06 relaxation in our DFT code, 4 runs (108 atoms): 11 to 54 s each on one H100.", "HSE06 search for a lower electronic state in our DFT code, 2 runs (108 atoms): 34 to 40 s each on one H100.", "r²SCAN+rVV10 search for a lower electronic state in our DFT code, 2 runs (108 atoms): 507 to 645 s each on 16 vCPUs (AMD EPYC 9755).", "screened hybrid single point in our DFT code (108 atoms): 218 s on 32 vCPUs (AMD EPYC).", "screened hybrid single point with a search for a lower electronic state in our DFT code, 2 runs (108 atoms): 30 to 70 s each on one H100.", "rev-vdW-DF2 single point in our DFT code (108 atoms): 20 s on 16 vCPUs (AMD EPYC).", "rev-vdW-DF2 relaxation with a search for a lower electronic state in our DFT code, 2 runs (108 atoms): 91 to 332 s each on 16 vCPUs (AMD EPYC 9755).", "r²SCAN+rVV10 spin–orbit single point in our DFT code (108 atoms): 127 s on 32 vCPUs (Intel Xeon).", "r²SCAN+rVV10 spin–orbit single point with a search for a lower electronic state in our DFT code, 2 runs (108 atoms): 16 to 33 s each on one H100."]}